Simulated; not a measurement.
{"formula": "BaSi4O9", "space_group": "P-6c2", "property": "lattice thermal conductivity", "of": {"temperature_K": 300}, "method": {"name": "the phonons' Boltzmann equation with three-phonon, four-phonon and isotope scattering, and wave-like tunnelling between branches, on forces from r²SCAN", "program": "The DFT code, phono3py 4.13 and FourPhonon 1.3, with our own scripts for the force constants", "known_error": "In our test of r²SCAN near 300 K on 44 crystals that are bonded in three dimensions, it lay typically 13% above single crystals' measured values and 50% above polycrystals', and one in ten was off by a factor of 2."}, "notes": ["The crystal is taken as perfectly ordered, and any mixing of its elements on one kind of site, as in a solid solution, would usually lower the conductivity, and greatly if their masses differ widely.", "The conductivity is a mean over directions, for the perfect lattice as it is at 0 K, whether or not that survives to this temperature.", "The force constants were fitted to the forces in 50 randomly displaced supercells, with Born charges found by perturbation theory with r²SCAN.", "The strongest bonds set the cubic forces' share, which says little of a loosely held atom.", "The carriers' medians are weighted by the heat that each mode carries, and that of the free path needn't be the product of the other two. These medians follow whichever modes still carry the heat, so more scattering can raise them.", "The carriers' speed along a direction is only its part that way, and the figures that name no direction are of the mean.", "Branches are counted from the lowest at each wavevector.", "The phonons' mesh has 245 wavevectors, and a listed mode's share of the heat is that of all its equivalent wavevectors together. The modes nearest Γ also stand for the longer waves that the mesh misses, so their shares, and those of the lowest frequencies, depend on the mesh.", "Tunnelling between branches is in the conductivity, and is left out of the shares of the heat and of the medians. Tunnelling isn't calculated again for any figure in grains, with one isotope or without four-phonon scattering.", "The grains' walls are taken to scatter every phonon.", "Wavevectors q are in the reciprocal axes of the conventional cell.", "The remaining notes are on the crystal's structure and ground state.", "The gap in r²SCAN is typically 20 to 30% too narrow, by our tests."], "structure": {"cell": {"a": 6.511, "c": 9.376}, "sites": [["Ba", "2a", 0, 0, 0], ["Si", "2c", "1/3", "2/3", 0], ["Si", "6k", 0.4544, 0.0328, 0.25], ["O", "6k", 0.4024, 0.2567, 0.25], ["O", "12l", 0.1103, 0.4395, 0.107]], "relaxed_in": "r²SCAN", "starting_structure": "a calculated one from the Materials Project"}, "values": {"conductivity_W_per_m_K": 5.1, "conductivity_by_axis_W_per_m_K": {"a": 3.3, "b": 3.3, "c": 8.8}, "isotopically_pure_conductivity_W_per_m_K": 5.2, "conductivity_in_100_nm_grains_W_per_m_K": 4.2, "lattice_thermal_diffusivity_mm2_per_s": 2.4, "isochoric_heat_capacity_MJ_per_m3_K": 2.1, "heat_carriers": {"median_free_path_nm": 7.2, "median_speed_km_per_s": 3.1, "median_lifetime_ps": 2.6, "percent_of_heat_capacity_that_carries_half_the_heat": 4.3}, "heat_carriers_along_the_best_direction": {"median_speed_km_per_s": 2.6, "median_lifetime_ps": 2.3, "percent_of_heat_capacity_that_carries_half_the_heat": 4.1}, "heat_carriers_along_the_worst_direction": {"median_speed_km_per_s": 2.1, "median_lifetime_ps": 4.2, "percent_of_heat_capacity_that_carries_half_the_heat": 0.59}, "frequency_below_which_heat_is_carried_cm-1": {"50%": 124, "90%": 385}, "percent_of_heat_by_frequency_cm-1": {"0 to 50": 25, "50 to 100": 20, "100 to 150": 14, "150 to 200": 10, "200 to 250": 5, "250 to 300": 4, "300 to 350": 6, "350 to 400": 7, "400 to 450": 3, "450 to 500": 2, "over 500": 4}, "percent_of_heat_by_branch": {"1": 16, "2": 18, "3": 5, "4": 1, "5": 1, "6": 2, "7 to 84": 57}, "modes_that_carry_the_most_heat": [{"branch": 2, "at": "q = (1/7, 0, 0)", "equivalent_wavevectors": 6, "frequency_cm-1": 38, "speed_km_per_s": 4.1, "lifetime_ps": 27, "percent_of_heat": 5.7}, {"branch": 2, "at": "q = (1/7, 0, 1/5)", "equivalent_wavevectors": 12, "frequency_cm-1": 49, "speed_km_per_s": 3.4, "lifetime_ps": 22, "percent_of_heat": 5.2}, {"branch": 1, "at": "q = (1/7, 0, 1/5)", "equivalent_wavevectors": 12, "frequency_cm-1": 47, "speed_km_per_s": 3.7, "lifetime_ps": 16, "percent_of_heat": 4.2}, {"branch": 1, "at": "q = (1/7, 0, 0)", "equivalent_wavevectors": 6, "frequency_cm-1": 35, "speed_km_per_s": 3.7, "lifetime_ps": 21, "percent_of_heat": 3.5}, {"branch": 1, "at": "q = (0, 0, 1/5)", "equivalent_wavevectors": 2, "frequency_cm-1": 32, "speed_km_per_s": 4.4, "lifetime_ps": 38, "percent_of_heat": 2.6}, {"branch": 2, "at": "q = (0, 0, 1/5)", "equivalent_wavevectors": 2, "frequency_cm-1": 32, "speed_km_per_s": 4.4, "lifetime_ps": 38, "percent_of_heat": 2.6}, {"branch": 7, "at": "q = (1/7, 0, 1/5)", "equivalent_wavevectors": 12, "frequency_cm-1": 98, "speed_km_per_s": 5.8, "lifetime_ps": 4.3, "percent_of_heat": 2.1}, {"branch": 3, "at": "q = (0, 0, 1/5)", "equivalent_wavevectors": 2, "frequency_cm-1": 57, "speed_km_per_s": 5.9, "lifetime_ps": 15, "percent_of_heat": 1.9}], "heat_capacity_weighted_anharmonic_linewidth_percent_of_frequency": 1.3, "cubic_forces_at_classical_thermal_displacements_percent_of_harmonic": 12, "four_phonon_percent_of_heat_carrying_phonons_scattering": 10, "tunnelling_percent_of_conductivity": 11}, "ground_state": {"method": "r²SCAN", "program": "dft", "energy_above_hull_meV_per_atom": 9, "magnetic_order": "none"}, "notes_on_the_results": {"notes": ["The conductivity would be 14% higher without four-phonon scattering, and unchanged in the relaxation-time approximation.", "Our own correction for the longest sound waves, which phono3py's mesh samples poorly, gives 10% of the conductivity.", "A separate calculation of its harmonic spectrum, by frozen waves, found no imaginary mode at its own wavevectors."]}, "run_times": {"this_property": ["Drawing of randomly displaced supercells: 3 s on 4 vCPUs (AMD EPYC).", "r²SCAN single point, 54 runs: from 8 s (84 atoms, 4 k-points) to 49 s (140 atoms, 4 k-points) on 16 vCPUs, summing to 21 min.", "r²SCAN DFPT permittivity and Born charges with their ground state (28 atoms, 48 k-points): 92 s on 16 vCPUs (Intel Xeon).", "phono3py and FourPhonon, phonon Boltzmann transport with three-phonon scattering and randomly sampled four-phonon processes, after a fit of force constants to given forces (28 atoms, 245 three-phonon q-points): 3.2 min on 16 vCPUs (Intel Xeon).", "Together these used 6.9 vCPU-hours."]}}